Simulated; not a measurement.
{"formula": "Nb5GaGe2", "space_group": "I4/mcm", "property": "electric field gradients and quadrupole couplings", "method": {"name": "r²SCAN", "program": "dft", "known_error": "In our tests on 74 crystals, 83 quadrupole couplings of various elements lay typically 10% from the measured ones, and within 25% four times in five, though small ones can be far off."}, "notes": ["The gradients are for atoms at rest. Vzz is the tensor's principal value of largest size. A coupling is the size of eQVzz/h, for the isotope's tabulated quadrupole moment Q (Stone, IAEA, INDC(NDS)-0833, 2021). A site's number counts its element's sites in the structure's order."], "caution": "Some of these results are doubtful; see the notes after them.", "structure": {"cell": {"a": 10.221, "c": 5.111}, "sites": [["Nb", "4b", 0, 0.5, 0.25], ["Nb", "16k", 0.0764, 0.2223, 0], ["Ga", "4a", 0, 0, 0.25], ["Ge", "8h", 0.1649, 0.6649, 0]], "relaxed_in": "r²SCAN", "starting_structure": "a guess, made by putting other elements into another crystal's structure, and relaxing or resizing it with learned potentials"}, "values": {"sites": {"Nb1": {"Vzz_1e21_V_per_m2": 2.23, "asymmetry": 0.0, "isotope": "93Nb", "quadrupole_coupling_size_MHz": 17.2, "highest_NQR_line_MHz": 2.87}, "Nb2": {"Vzz_1e21_V_per_m2": 2.22, "asymmetry": 0.12, "isotope": "93Nb", "quadrupole_coupling_size_MHz": 17.2, "highest_NQR_line_MHz": 2.87}, "Ga": {"Vzz_1e21_V_per_m2": 4.32, "asymmetry": 0.0, "Vzz_axis": "along c (towards a neighbouring Ga)", "isotope": "69Ga", "quadrupole_coupling_size_MHz": 17.9, "highest_NQR_line_MHz": 8.93}, "Ge": {"Vzz_1e21_V_per_m2": 7.5, "asymmetry": 0.33, "isotope": "73Ge", "quadrupole_coupling_size_MHz": 35.5, "highest_NQR_line_MHz": 5.87}}}, "ground_state": {"method": "r²SCAN", "program": "dft", "energy_above_hull_meV_per_atom": 0, "magnetic_order": "none"}, "notes_on_the_results": {"notes": ["By Löwdin's projections, Ga's p orbital along the axis of Vzz holds 0.74 electrons, and the two across it 0.87 each on average. These counts move charge from anions to cations, so they compare only between sites with like neighbours, and to about 0.03 electron. In our tests an imbalance of under 0.2 electron followed the gradient poorly.", "At Nb1, Nb2 and Ge, a coarser mesh of k-points may change the gradient by up to a quarter, or by 0.04 × 10²¹ V/m² where it is small."]}, "run_times": {"this_property": ["r²SCAN single point with electric field gradients (16 atoms, 1,029 k-points): 20 s on 16 vCPUs (Intel Xeon).", "r²SCAN single point with electric field gradients (16 atoms, 320 k-points): 29 s on 4 vCPUs (AMD EPYC).", "r²SCAN single point (16 atoms, 320 k-points): 42 s on 4 vCPUs (AMD EPYC).", "Together these used 10 vCPU-minutes."]}}